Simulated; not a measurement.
{"formula": "Sc5Ni", "space_group": "C2/m", "property": "relaxed structure and formation energy", "method": {"name": "r²SCAN", "program": "dft", "known_error": "On alloys and other crystals with few anions or none in our tests, it missed measured formation enthalpies by 0.05 eV per atom and volumes by 1.5% on average. Its competing phases and elements may have used any of our builds. Put on one zero, their energies agreed within 0.13 meV per atom in nine of ten, but about one magnetic run in fifty ended in another state."}, "notes": ["A learned potential took the relaxation's first steps, and DFT finished it. No distortion of lower symmetry was looked for, except any that an order of spins or orbitals brings, so the crystal may be unstable against one.", "The hull is built from a list of measured and predicted phases of these elements, in the same method. Most of those were relaxed by a learned potential and then loosely by DFT, which in a few left the potential's cell as it was.", "In our tests the cohesive energies of 22 transition metals missed by 0.4 eV per atom on average, and a compound carries its elements' errors in proportion.", "The states at the Fermi level are averaged over about 0.1 eV.", "A label such as Sc1 counts that element's sites, in the structure's order.", "The formation energy is relative to hcp Sc (ferromagnetic in r²SCAN, unlike the real metal; the moments lower that metal by about 40 meV per Sc atom) and ferromagnetic fcc Ni.", "Our list of phases has no other structure of this formula, so none was compared.", "r²SCAN can give a metal moments that are too large, or that the real one lacks, and can choose the wrong order."], "structure": {"cell": {"a": 11.075, "b": 3.31, "c": 7.71, "beta": 112.11}, "sites": [["Sc", "2a", 0, 0, 0], ["Sc", "4i", 0.3305, 0, 0.2089], ["Sc", "4i", 0.3668, 0, 0.6269], ["Ni", "2c", 0, 0, 0.5]], "relaxed_in": "r²SCAN", "before_relaxation": {"source": "a calculated one from the Alexandria database", "space_group": "C2/m", "cell": {"a": 11.083, "b": 3.325, "c": 7.6, "beta": 111.64}, "sites": [["Sc", "2a", 0, 0, 0], ["Sc", "4i", 0.332, 0, 0.2065], ["Sc", "4i", 0.3654, 0, 0.6311], ["Ni", "2c", 0, 0, 0.5]]}}, "values": {"formation_energy_eV_per_atom": -0.106, "energy_above_hull_meV_per_atom": 65, "cohesive_energy_eV_per_atom": 4.24, "band_gap_eV": 0.0, "states_at_fermi_level_per_eV_per_atom": 0.84, "unenhanced_sommerfeld_coefficient_mJ_per_K2_per_mol_of_atoms": 1.99, "density_g_per_cm3": 3.6, "volume_Å3_per_atom": 21.82, "magnetic_order": "ferromagnetic", "kind_of_order_is_decided_in_this_method": true, "net_moment_μB_per_formula_unit": 0.99, "dimensions_of_bonding": 3, "is_polar": false, "nearest_neighbours_Å": {"Sc–Ni": 2.64, "Sc–Sc": 3.07}, "neighbours": {"Sc1": "12 Sc at 3.16 to 3.40 Å", "Sc2": "2 Ni at 2.85 Å and 11 Sc at 3.09 to 3.46 Å", "Sc3": "2 Ni at 2.64 Å (78° apart) and 10 Sc at 3.07 to 3.35 Å", "Ni": "8 Sc (4 at 2.64 and 4 at 2.85 Å) [cube]"}, "shortest_distances_of_other_pairs_Å": {"Ni–Ni": 3.31}, "lowest_mixture_of_other_formulas": [{"formula": "Sc3Ni", "space_group": "Pnma", "share_of_atoms": 0.667, "formation_energy_eV_per_atom": -0.257, "structure_is_by_analogy": true}, {"formula": "Sc", "share_of_atoms": 0.333}], "energy_above_that_mixture_meV_per_atom": 65}, "notes_on_the_results": {"notes": ["The relaxed crystal is itself among the listed phases, one from Alexandria."]}, "run_times": {"relaxation_and_ground_state": ["The learned potential PET-OMat, first guess at the structure, which DFT may not use (6 atoms): 10 s on 4 vCPUs (AMD EPYC).", "r²SCAN single point, 2 runs (6 atoms): 9 s (400 k-points, light settings) and 14 s (81 k-points, spin-polarised) on 4 vCPUs (AMD EPYC).", "r²SCAN single point, 17 runs (spin-polarised): from 11 s (6 atoms, 400 k-points, light settings) to 4.0 min (24 atoms, 100 k-points, light settings) on 16 vCPUs (AMD EPYC), summing to 15 min.", "r²SCAN relaxation, 3 runs (spin-polarised): from 20 s (6 atoms, 288 k-points, 5 steps) to 3.8 min (24 atoms, 240 k-points, 4 steps) on 16 vCPUs (AMD EPYC), summing to 4.6 min.", "r²SCAN single point (12 atoms, 200 k-points, spin-polarised, light settings): 5.0 min on 16 vCPUs (AMD EPYC).", "r²SCAN single point with band energies (6 atoms, 960 k-points, bands at 488 k-points, spin-polarised): 41 s on 16 vCPUs (AMD EPYC).", "Together these used 6.7 vCPU-hours."]}}